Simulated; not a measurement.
{"formula": "CsSnSe3", "space_group": "P-1", "property": "point defect", "of": {"defect": "P on Se's site", "site": ["Se", "2i", 0.1851, 0.6228, 0.6148]}, "method": {"name": "r²SCAN+rVV10 supercell at one k-point, searched from several starting structures in PBEsol, corrected for its size, and set against HSE06's band edges", "program": "VASP 6.6.1, with our DFT code for the band edges and the permittivity, and pydefect 0.10.1 for the correction", "known_error": "Twenty-four acceptors' levels were 0.26 eV from measured ones on average, and mostly too deep; formation energies were 0.5 eV off for Schottky and Frenkel pairs, nearly all in halides, and a like calculation of neutral oxygen vacancies was 0.8 eV off."}, "notes": ["Only the nearest neighbours are listed, so longer bonds may be left out.", "The remaining notes are on the crystal's structure and ground state.", "The gap in r²SCAN+rVV10 is typically 20 to 30% too narrow, by our tests."], "values": {"host_band_gap_eV": 1.89, "stable_charges": [1, 0, -1], "transition_levels": [{"charges": "+1/0", "above_valence_band_eV": 0.91, "below_conduction_band_eV": 0.98}, {"charges": "0/-1", "above_valence_band_eV": 1.39, "below_conduction_band_eV": 0.51}], "formation_energy_with_fermi_level_at_valence_band_top_eV": {"+1": 0.55, "0": 1.47, "-1": 2.85}, "formation_energy_with_fermi_level_in_mid_gap_eV": 1.47, "growth_for_these_energies": {"favours_the_defect": "most", "chemical_potentials_from_elements_at_0_K_eV": {"P": -0.42, "Se": -0.15}, "in_equilibrium_with": ["solid Cs₂Sn₂Se₅ (structure by analogy)", "solid SnSe₂ from the Materials Project", "solid Cs₃SnPSe₇ from the Materials Project"]}, "unpaired_electrons": {"+1": 0, "0": 1, "-1": 0}, "capture_of_a_carrier": {"charge_before": -1, "captures": "hole", "zero_phonon_line_eV": 1.39, "relaxation_energy_eV": 0.38, "mean_phonon_energy_meV": 25, "huang_rhys_factor": 15.6, "classical_barrier_to_nonradiative_capture_eV": 0.65, "emission_peak_if_radiative_eV": 1.0, "emission_width_at_300_K_eV": 0.34}}, "structure": {"cell": {"a": 7.13, "b": 7.112, "c": 8.08, "alpha": 93.55, "beta": 115.83, "gamma": 109.27}, "sites": [["Cs", "2i", 0.231, 0.1892, 0.3693], ["Sn", "2i", 0.2236, 0.5143, 0.9271], ["Se", "2i", 0.1851, 0.6228, 0.6148], ["Se", "2i", 0.228, 0.6986, 0.2115], ["Se", "2i", 0.3358, 0.2091, 0.9476]], "relaxed_in": "r²SCAN+rVV10", "starting_structure": "a calculated one from the Materials Project"}, "ground_state": {"method": "r²SCAN+rVV10", "program": "our DFT code", "energy_above_hull_meV_per_atom": 0, "magnetic_order": "none"}, "notes_on_the_results": {"notes": ["Charges from +1 to −1 were calculated, in a supercell of 50 atoms whose images lie 12.0 Å apart. There, at one mean-value k-point, away from Γ, VASP relaxed twelve defect structures with PBEsol, and then, with r²SCAN+rVV10, the best at each charge that the defect held. A relaxation stops, often at its first step in the second functional, once it is predicted to gain under 4 meV more in the first or 8 meV in the second, and that gain is counted. One that runs out of steps may have up to 50 meV left. The size correction (after Kumagai and Oba) uses a static permittivity of 6.0 to 12.9 by axis. Of three sites it is on the one that is lowest at a charge of −1, by 0.45 and 0.52 eV in PBEsol. Its other charges were started only there, and on another site its levels may differ.", "Aligned by the mean electrostatic potential, HSE06's valence-band top lies 0.33 eV below r²SCAN+rVV10's, and its conduction-band bottom 0.23 eV above r²SCAN+rVV10's, whose gap is 1.33 eV with the supercell's settings. These values leave out spin–orbit coupling, which hardly changes the ground state's gap. Unless it is said below, a deep level stays put while those edges move, so its depth changes by that edge's shift.", "At a charge of −1, it has 1 Se at 2.31 Å and 1 Sn at 2.48 Å, where Se had 1 Se at 2.40 Å and 1 Sn at 2.61 Å. At a charge of 0, with one unpaired electron and 63% of the atoms' spin on one P, it has 1 Se at 2.22 Å and 1 Sn at 2.56 Å, where Se had 1 Se at 2.40 Å and 1 Sn at 2.61 Å. At a charge of +1, it has 2 Se at 2.31 Å and 1 Sn at 2.53 Å, where Se had 1 Se at 2.40 Å and 1 Sn at 2.61 Å, and lies 0.5 Å off the site, and one Se atom has moved 1.7 Å towards the defect's site.", "At a charge of −1 the defect can capture a hole from the valence-band top, which frees 1.39 eV. The atoms then move, by 4.7 amu^½ Å in mass-weighted distance, and give 0.38 eV to phonons, so the emission peaks at 1.00 eV. Of that relaxation, 0.13 eV is the correction for the cell's size, mostly for the ions' polarisation beyond it. The motion and its forces are only those within the cell. By the forces that set off that motion, the phonons' mean energy is 25 meV, and so the Huang–Rhys factor is 16. That makes the band 0.23 eV wide at half its height in the cold, and 0.34 eV at 300 K. The two states' parabolas cross 0.65 eV up, which is the classical barrier to capture without light. Any error in HSE06's gap passes into these energies. Stiff modes rule the phonons' mean energy, so the Huang–Rhys factor is a lower bound. The hole is taken from its band's edge, though by this method it first traps itself in this crystal, by 0.16 eV, which would lower the zero-phonon line by as much. In our tests in GaN, this method's emission peaks were 0.15 to 0.9 eV too low."]}, "run_times": {"this_property": ["Our DFT code, r²SCAN single point, 2 runs (10 atoms): 12 s (36 k-points) and 38 s (144 k-points) on 4 vCPUs (Intel Xeon 6975P-C).", "Our DFT code, r²SCAN single point with band energies, 4 runs (10 atoms): from 12 s (36 k-points, bands at 15 k-points) to 54 s (36 k-points, bands at 146 k-points) on 4 vCPUs (Intel Xeon), summing to 2.1 min.", "Our DFT code, HSE06 single point with band energies (10 atoms, 48 k-points, bands at 1 k-point): 1.9 min on 32 vCPUs (AMD EPYC).", "Our DFT code, r²SCAN DFPT Γ-point phonons, permittivity and Born charges with their ground state (10 atoms, 48 k-points, further k-points of its own for the field's response): 4.0 min on 4 vCPUs (AMD EPYC 9R45).", "pydefect, finite-size charge corrections, 12 runs: 2 to 3 s each on 4 vCPUs, summing to 32 s.", "Its runs, timed or not, include those on the perfect crystal, and any on an element, but not those behind its hull of competing phases."]}}